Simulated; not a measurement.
{"formula": "ScCu2Zn2Ga2", "space_group": "C2/m", "property": "orbital make-up of the electronic states", "method": {"name": "r²SCAN, with Löwdin's projections of the states", "program": "our DFT code", "known_error": "In our tests on 61 crystals, our DFT code and VASP agreed within 0.05 eV on a centre and 1 point on a share nine times in ten, but another choice of orbitals often changes a share by 10 to 60% of itself, and typically moves a centre by 0.1 eV, or by 0.3 for an early metal's d and 0.7 for a metal's p."}, "notes": ["Our DFT code projects the states on free atoms' orbitals, made orthogonal by Löwdin's method, and our own script averages over energy, so counts and shares are approximate.", "A shell's centre is the mean energy of the middle 80% of its filled states, over all its element's atoms, and its marks are the means around their 10% and 90% points. Its count includes its share of the bonds, so a formally empty shell has one too.", "In our tests against measurement (in arXiv:1505.05245 and arXiv:2007.11150), r²SCAN put the d states of Zn and Cd 1.6 to 3.2 eV too high.", "Energies are from the Fermi level, and states are counted down to −12 eV, or −17 for Sc 3d, Zn 3d, Ga 4s and Ga 4p. A shell may have gaps between its marks, so its centre is a mean and needn't be a level. Weight in a distant band can pull a mark far out, and the centre too.", "Densities of states are of both spins, and are converged to about 5%, except beside narrow peaks and in dips. Those at the Fermi level are averaged over about 0.1 eV, so beside a steep edge they take in its tail.", "The rest of the states lies in shells that aren't named, such as most elements' outer s, or in no orbital, as between the atoms. Most metals' empty p shells aren't projected on, so their neighbours' counts and shares take in part of that weight.", "The d shell of Sc is wide enough to take in part of the neighbours' states, so its weight in the filled states and at the Fermi level can be too high."], "values": {"filled_shells": {"Sc 3d": {"electrons_per_atom": 2.0, "centre_eV": -1.9, "lower_mark_eV": -6.0, "upper_mark_eV": -0.3}, "Cu 3d": {"electrons_per_atom": 9.8, "centre_eV": -3.4, "lower_mark_eV": -4.5, "upper_mark_eV": -2.4}, "Zn 3d": {"electrons_per_atom": 9.9, "centre_eV": -7.79, "lower_mark_eV": -8.1, "upper_mark_eV": -7.3}, "Ga 4s": {"electrons_per_atom": 1.4, "centre_eV": -6.85, "lower_mark_eV": -9.4, "upper_mark_eV": -2.2}, "Ga 4p": {"electrons_per_atom": 3.0, "centre_eV": -3.11, "lower_mark_eV": -7.2, "upper_mark_eV": -0.6}}, "states_at_the_fermi_level_per_eV_per_atom": 0.27, "mean_states_per_eV_per_atom_in_ranges_from_the_fermi_level": {"−1.5 to 0 eV": 0.39, "−0.3 to 0 eV": 0.31, "0 to 0.3 eV": 0.3, "0 to 1.5 eV": 0.29}, "shares_at_the_fermi_level_percent": {"Ga 4p": 35, "Sc 3d": 34, "Cu 3d": 7, "Ga 4s": 2, "Zn 3d": 1, "the rest": 20}, "states_at_the_fermi_level_per_eV_per_atom_of_its_element": {"Sc 3d": 0.66, "Cu 3d": 0.069, "Zn 3d": 0.01, "Ga 4s": 0.023, "Ga 4p": 0.33}}, "structure": {"cell": {"a": 7.716, "b": 4.008, "c": 6.983, "beta": 101.97}, "sites": [["Sc", "2a", 0, 0, 0], ["Cu", "4i", 0.1252, 0, 0.4183], ["Zn", "4i", 0.412, 0, 0.3086], ["Ga", "4i", 0.2868, 0, 0.7797]], "relaxed_in": "r²SCAN", "starting_structure": "a calculated one from the Alexandria database"}, "ground_state": {"method": "r²SCAN", "program": "our DFT code", "energy_above_hull_meV_per_atom": 101, "magnetic_order": "none"}, "notes_on_the_results": {"notes": ["Within 1.5 eV of the Fermi level the density of states, per eV and atom and averaged over about 0.1 eV, is highest (0.48) at −0.60 eV. Within 1.5 eV of the Fermi level it is lowest (0.18) at +1.35 eV."]}, "run_times": {"this_property": ["Our DFT code, r²SCAN single point with density of states (7 atoms, 500 k-points, 3,610-point k-mesh for the density of states): 34 s on 16 vCPUs (AMD EPYC)."]}}